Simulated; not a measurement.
{"material": "amorphous Y₂O₃", "defect": "Al in place of Y", "method": "These results are calculated by density functional theory, in the hybrid HSE06 unless a key names another functional. The film is modelled by 6 periodic cells, with no surface, which were chosen from 12 for a low energy and a wide gap. First the learned potential PET-MAD-S 1.6 quenched them from the melt at about 600 K/ps, with springs to keep hot anions from pairing. r²SCAN then aged each by keeping whichever of over 100 local disturbances lowered it, and r²SCAN+rVV10 relaxed it to zero stress. Plain r²SCAN then relaxed its atoms once more. Each site is a random Y atom of a cell. The film only relaxes about the defect, and isn't melted or annealed with it, so an impurity that was there during growth may be bonded otherwise. Our plane-wave PAW DFT code relaxed each charge at fixed volume and spin, first in r²SCAN (500 eV) from distorted starts and from the neighbouring charges' structures, and then in HSE06 (450 eV) from the best of those, at the k-point (¼, ¼, ¼), with Γ too for the band edges. Spin–orbit coupling and zero-point motion are left out. Charged cells have Kumagai and Oba's correction, and vertical levels that of Gake et al., both in our own code, with the film's dielectric constants from perturbation theory in r²SCAN, at Γ in one to three of its cells.", "known_error": "In our tests, mostly on vacancies, H and main-group guests in oxides and nitrides, a site's thermodynamic level in HSE06 moved by 0.05 eV in VASP at the same structures (root mean square), by 0.2 in a cell four times as large, and by 0.2 with 60% more starts, which moved a mean of six sites by 0.1. Most hardly moved, and a few by 1 eV or more. Those starts moved HSE06's vertical levels by 0.4 eV, and formation energies in both HSE06 and r²SCAN by 0.2, apart from two sites in Si₃N₄. Where we compared them, HSE06's gaps of such cells lay from about 1.5 eV under measured ones (SiO₂ and AlN) to about 1 over (Nb₂O₅), so whether a level near an edge is in a real film's gap isn't settled.", "check_against_measurements": "In HSE06, eleven vertical levels in amorphous oxides were 0.9 eV from measured absorption, photoemission and detrapping energies (root mean square), which misses our bar of 0.6, though an absorption also has the attraction that these leave out. The error in a change was 1.2 eV, against 2.1 for predicting none. HSE06's thermodynamic levels in two silicate glasses failed against redox potentials in melts: under 80% of pairs were in order, and changes were worse than predicting none. A melt compensates each charge and these cells don't, and the errors follow the defect's charge, by about 1 eV for each unit.", "definitions": "A level is the Fermi level at which two relaxed charges are equal in energy, whatever barrier lies between them. A vertical level keeps the atoms of its first charge, and has no attraction between electron and hole. Each method's edges are its own highest filled and lowest empty levels of the same cell with nothing added. They can be tail states, and they and the film's own traps can lie on the miscoordinated atoms that a fast quench leaves. U is the level at which a charge gains an electron less that at which it loses one. It is given only at sites where every carrier is on or beside the defect, and the spin on the Al changes in both steps with no bond between anions made or broken, so its mean needn't be the difference of the mean levels. A carrier counts as spread if under about half of it lies in a sphere of 15 atoms' volume. So small a cell can't hold a shallow, hydrogen-like state. A state with no unpaired electron is spin-restricted. Each method has its own state of each charge, which is the lowest that it found, except that one with a spread carrier has to be 0.7 eV lower to count, and one with a carrier trapped elsewhere 0.5 eV. Charges that weren't tried can be lower, as the film itself can trap further carriers. A bond is any contact within 0.45 Å of the covalent radii's sum that no third atom bridges at over 80°. Formation energies have the Fermi level at the method's own valence edge, and exchange atoms with fcc Al and hcp Y. They leave out what the glass itself gained, where undoing the defect shows a gain. If the Al held all the change, its formal valence would be the charge plus 3. An atom's spin or share is that in its Voronoi cell.", "charges_tried": ["+1", "0", "−1"], "site": "6 of 6", "place_angstrom": [4.12, 4.8, 5.22], "bonds_of_the_Y_that_was_there_in_r2scan": "O at 2.29, O at 2.30, O at 2.34, O at 2.36, O at 2.46, O at 2.58, O at 2.65 Å", "the_host_cells_atoms_by_number_of_bonds_in_r2scan": {"O": {"3": 6, "4": 49, "5": 8}, "Y": {"5": 8, "6": 24, "7": 10}}, "structure_before_relaxing_made_from_the_r2scan_host": {"lattice_angstrom": [[11.605, -0.215, 0.183], [-0.215, 11.305, 0.391], [0.176, 0.379, 11.772]], "positions_angstrom": {"O1": [-0.41, 0.93, 12.12], "O2": [6.47, 3.55, 2.12], "O3": [4.42, 1.13, 8.62], "O4": [11.68, 0.71, 3.46], "O5": [8.88, 2.9, -0.3], "O6": [1.23, 11.81, 10.19], "O7": [3.0, 3.74, 3.3], "O8": [2.15, 9.4, 5.01], "O9": [9.16, 2.16, 5.66], "O10": [8.47, 10.74, 4.76], "O11": [7.64, 7.24, 1.96], "O12": [4.98, 7.55, 0.39], "O13": [8.04, 4.28, 8.83], "O14": [4.86, 3.92, 7.53], "O15": [8.66, 6.51, 5.47], "O16": [3.49, 5.86, 12.77], "O17": [0.85, 2.41, 6.83], "O18": [4.83, 4.09, 11.11], "O19": [11.3, 9.47, 8.98], "O20": [5.01, 6.1, 3.46], "O21": [5.11, 1.3, 1.24], "O22": [7.23, 9.46, 10.69], "O23": [4.6, -0.33, 10.94], "O24": [2.34, 4.78, 6.67], "O25": [6.36, 1.34, 4.34], "O26": [8.98, 1.95, 2.37], "O27": [11.36, -3.45, 5.2], "O28": [9.47, 0.13, 8.79], "O29": [1.27, 5.85, 9.19], "O30": [10.18, 9.02, 3.08], "O31": [7.47, 10.83, 1.96], "O32": [4.38, 6.94, 6.11], "O33": [2.37, 1.24, 0.44], "O34": [9.74, 6.92, 9.36], "O35": [5.02, 9.41, 8.68], "O36": [10.98, -0.19, 6.25], "O37": [11.0, 2.53, 9.35], "O38": [3.23, 0.76, 3.18], "O39": [2.44, 7.26, 3.02], "O40": [6.64, 6.77, 8.23], "O41": [6.85, 1.7, 10.5], "O42": [1.17, 6.44, 0.11], "O43": [11.4, 6.46, 3.01], "O44": [8.24, 9.14, 7.31], "O45": [4.02, 2.17, 5.59], "O46": [4.13, 6.34, 9.62], "O47": [10.5, 8.8, 11.59], "O48": [11.62, 3.65, 3.72], "O49": [10.12, 5.8, 12.34], "O50": [1.66, 9.56, 1.69], "O51": [8.98, 4.79, 3.36], "O52": [2.45, 3.23, 9.67], "O53": [2.2, -0.04, 7.03], "O54": [4.93, 9.97, 5.59], "O55": [4.92, 9.47, 2.63], "O56": [7.24, 1.13, 7.72], "O57": [1.97, 8.42, 8.15], "O58": [10.48, 4.89, 6.88], "O59": [6.31, 4.12, 5.04], "O60": [6.84, 8.33, 4.67], "O61": [0.95, 3.95, 12.55], "O62": [1.82, 8.77, -0.97], "O63": [6.85, 6.02, 11.0], "Y64": [6.01, 2.39, 6.48], "Y65": [12.11, 10.28, 11.99], "Y66": [0.63, 9.45, 6.77], "Y67": [9.24, 9.2, 9.6], "Y68": [9.89, -0.1, 2.38], "Y69": [11.25, 1.9, 5.21], "Y70": [2.97, 6.59, 7.81], "Y71": [7.95, 2.93, 3.99], "Y72": [4.27, 2.02, 10.8], "Y73": [4.12, 8.07, 4.18], "Y74": [10.21, 3.65, 1.7], "Y75": [6.04, 11.23, 9.72], "Y76": [6.54, 8.94, 1.12], "Y77": [1.57, 5.32, 2.31], "Y78": [12.02, 4.1, 8.07], "Y79": [7.13, 6.16, 3.88], "Y80": [2.92, 10.37, 9.27], "Y81": [8.73, 6.05, 7.61], "Y82": [3.48, 10.9, 1.71], "Y83": [4.79, 2.4, 3.14], "Y84": [0.05, 0.7, 8.11], "Y85": [0.46, 7.74, 9.99], "Y86": [3.21, 11.25, 5.59], "Y87": [0.73, 8.62, 3.51], "Y88": [3.0, 2.51, 7.56], "Y89": [2.8, 7.74, 0.74], "Y90": [7.24, 1.73, 0.84], "Y91": [6.44, 10.56, 4.01], "Y92": [8.85, 5.36, 10.76], "Y93": [1.61, 2.08, 2.36], "Y94": [0.57, 1.98, -0.86], "Y95": [9.12, 8.68, 5.16], "Y96": [5.59, 5.66, 12.82], "Y97": [9.82, 7.26, 1.63], "Y98": [5.84, 4.81, 9.26], "Y99": [2.65, 5.15, 10.88], "Y100": [10.55, 5.49, 4.78], "Y101": [6.04, 8.44, 6.84], "Y102": [8.75, 2.23, 9.43], "Y103": [8.59, 11.41, 6.92], "Y104": [5.78, 7.83, 10.08], "Al105": [4.12, 4.8, 5.22]}}, "gap_in_hse06_ev": 5.1, "gap_in_r2scan_ev": 4.08, "levels": [{"charges": "+1/0", "above_valence_edge_in_hse06_ev": 0.98, "below_conduction_edge_in_hse06_ev": 4.12, "above_valence_edge_in_r2scan_ev": 0.31, "notes_on_hse06": ["Here a carrier lies mainly on the film's atoms beyond the defect's first neighbours at charge +1, in a trap that the film has anyway or that the defect made."]}, {"charges": "0/−1", "above_valence_edge_in_hse06_ev": 4.97, "below_conduction_edge_in_hse06_ev": 0.13, "above_valence_edge_in_r2scan_ev": 4.12}], "vertical_levels": [{"from_charge": "−1", "to_charge": "0", "above_valence_edge_in_hse06_ev": 3.3, "below_conduction_edge_in_hse06_ev": 1.8}], "states_in_hse06": [{"charge": "+1", "unpaired_electrons": 1, "carriers": "some trapped elsewhere in the film", "lowest_of_the_charges_tried_at_fermi_levels": "below 0.98 eV", "formation_energy_in_r2scan_ev": 1.98, "correction_included_in_hse06_ev": -0.03, "bonds_of_the_added_Al": "O at 1.76, O at 1.77, O at 1.78, O at 1.83 Å", "atoms_with_most_spin": [{"atom": "O42", "spin": 0.7, "from_the_added_atom_angstrom": 7.1, "bonds": "Y at 2.33, Y at 2.37, Y at 2.41, Y at 2.60 Å"}, {"atom": "O16", "spin": 0.27, "from_the_added_atom_angstrom": 6.3, "bonds": "Y at 2.16, Y at 2.17, Y at 2.23, Y at 2.23 Å"}], "unpaired_electrons_tried_in_either_method": [1], "starts": {"HSE06": 3, "r²SCAN": 14}, "largest_force_ev_per_angstrom": 0.017, "relaxed_positions_of_atoms_that_moved_over_0.15_angstrom": {"O1": [-0.52, 0.84, 12.06], "O2": [6.38, 3.55, 2.28], "O3": [4.5, 1.38, 8.42], "O7": [3.08, 3.64, 2.7], "O11": [7.87, 7.34, 1.93], "O13": [8.0, 4.22, 8.97], "O14": [4.9, 4.16, 7.54], "O16": [3.34, 6.03, 12.58], "O18": [4.49, 3.75, 11.11], "O20": [5.28, 6.31, 3.05], "O21": [5.51, 0.92, 2.05], "O23": [4.48, -0.2, 10.88], "O24": [2.12, 4.8, 6.85], "O25": [6.47, 1.48, 4.7], "O32": [4.6, 6.83, 6.14], "O33": [2.2, 1.07, 0.43], "O34": [9.51, 6.93, 9.38], "O40": [6.51, 6.47, 7.86], "O41": [6.99, 1.58, 10.66], "O42": [1.23, 6.38, 0.32], "O46": [4.15, 6.16, 9.59], "O47": [10.7, 8.84, 11.57], "O52": [2.13, 3.24, 9.52], "O59": [6.62, 4.5, 5.49], "O63": [6.7, 5.82, 11.07], "Y64": [5.91, 2.28, 6.67], "Y65": [12.29, 10.38, 12.07], "Y71": [7.97, 3.01, 4.15], "Y72": [3.62, 1.83, 10.43], "Y73": [4.26, 7.93, 4.12], "Y79": [7.28, 6.27, 3.8], "Y80": [2.9, 10.21, 9.18], "Y82": [3.58, 11.02, 1.79], "Y83": [4.7, 2.45, 3.43], "Y88": [2.9, 2.81, 7.27], "Y89": [2.94, 7.88, 0.82], "Y91": [6.39, 10.74, 3.94], "Y94": [0.26, 2.0, -0.83], "Y96": [5.4, 5.55, 12.98], "Y97": [9.99, 7.34, 1.61], "Y98": [5.77, 4.5, 9.57], "Y99": [2.53, 5.05, 10.82], "Y101": [6.09, 8.61, 6.79], "Al105": [5.65, 5.47, 6.6]}}, {"charge": "0", "unpaired_electrons": 0, "lowest_of_the_charges_tried_at_fermi_levels": "above 0.98 eV and below 4.97 eV", "formation_energy_in_r2scan_ev": 2.29, "bonds_of_the_added_Al": "O at 1.76, O at 1.77, O at 1.78, O at 1.83 Å", "unpaired_electrons_tried_in_either_method": [0], "starts": {"HSE06": 1, "r²SCAN": 15}, "largest_force_ev_per_angstrom": 0.032, "relaxed_positions_of_atoms_that_moved_over_0.15_angstrom": {"O2": [6.37, 3.55, 2.28], "O3": [4.48, 1.39, 8.39], "O7": [2.92, 3.56, 2.85], "O11": [7.88, 7.36, 1.92], "O14": [4.87, 4.18, 7.51], "O15": [8.76, 6.63, 5.5], "O18": [4.55, 3.74, 11.06], "O20": [5.32, 6.34, 3.09], "O21": [5.5, 0.92, 2.02], "O23": [4.52, -0.15, 10.86], "O24": [2.1, 4.81, 6.82], "O25": [6.44, 1.49, 4.68], "O32": [4.6, 6.85, 6.12], "O33": [2.23, 1.05, 0.41], "O34": [9.51, 6.92, 9.37], "O40": [6.5, 6.47, 7.84], "O41": [7.04, 1.55, 10.67], "O47": [10.67, 8.9, 11.56], "O52": [2.13, 3.3, 9.53], "O59": [6.63, 4.52, 5.49], "O63": [6.73, 5.89, 11.02], "Y64": [5.89, 2.29, 6.66], "Y65": [12.31, 10.42, 12.05], "Y71": [7.94, 3.02, 4.14], "Y72": [3.64, 1.87, 10.41], "Y73": [4.23, 7.93, 4.1], "Y79": [7.32, 6.32, 3.81], "Y80": [2.92, 10.25, 9.14], "Y83": [4.66, 2.45, 3.39], "Y88": [2.88, 2.82, 7.25], "Y91": [6.38, 10.75, 3.94], "Y94": [0.28, 2.04, -0.86], "Y96": [5.52, 5.65, 12.98], "Y97": [10.02, 7.35, 1.57], "Y98": [5.75, 4.57, 9.54], "Y101": [6.09, 8.62, 6.79], "Al105": [5.64, 5.48, 6.58]}}, {"charge": "−1", "unpaired_electrons": 1, "carriers": "on or beside the defect", "lowest_of_the_charges_tried_at_fermi_levels": "above 4.97 eV", "formation_energy_in_r2scan_ev": 6.41, "correction_included_in_hse06_ev": 0.21, "bonds_of_the_added_Al": "O at 1.82, O at 1.83, O at 1.83, O at 1.92 Å", "atoms_with_most_spin": [{"atom": "Al105", "spin": 0.27}, {"atom": "Y79", "spin": 0.14, "from_the_added_atom_angstrom": 3.1, "bonds": "O at 2.15, O at 2.21, O at 2.27, O at 2.30, O at 2.34, O at 2.69 Å"}, {"atom": "Y101", "spin": 0.12, "from_the_added_atom_angstrom": 3.0, "bonds": "O at 2.20, O at 2.25, O at 2.29, O at 2.41, O at 2.42, O at 2.47 Å"}], "unpaired_electrons_tried_in_either_method": [1], "starts": {"HSE06": 2, "r²SCAN": 16}, "largest_force_ev_per_angstrom": 0.032, "relaxed_positions_of_atoms_that_moved_over_0.15_angstrom": {"O2": [6.37, 3.56, 2.29], "O3": [4.49, 1.47, 8.38], "O7": [2.9, 3.55, 2.88], "O11": [7.82, 7.34, 1.92], "O13": [7.93, 4.2, 8.95], "O14": [4.8, 4.3, 7.47], "O15": [8.86, 6.7, 5.51], "O18": [4.5, 3.71, 11.0], "O20": [5.31, 6.36, 3.19], "O21": [5.5, 0.93, 2.01], "O23": [4.5, -0.15, 10.82], "O24": [2.02, 4.83, 6.8], "O25": [6.44, 1.48, 4.69], "O33": [2.22, 1.05, 0.41], "O34": [9.44, 6.92, 9.33], "O40": [6.41, 6.49, 8.05], "O41": [7.09, 1.46, 10.7], "O47": [10.66, 8.88, 11.58], "O50": [1.82, 9.55, 1.71], "O52": [2.09, 3.29, 9.51], "O59": [6.67, 4.37, 5.61], "O60": [7.01, 8.53, 4.63], "O63": [6.71, 5.87, 11.05], "Y64": [5.9, 2.36, 6.66], "Y65": [12.3, 10.4, 12.06], "Y71": [7.94, 3.03, 4.16], "Y72": [3.6, 1.86, 10.38], "Y74": [10.16, 3.76, 1.81], "Y78": [11.88, 4.1, 8.18], "Y79": [7.31, 6.39, 3.95], "Y80": [2.92, 10.21, 9.16], "Y81": [8.61, 5.91, 7.55], "Y82": [3.61, 10.98, 1.74], "Y83": [4.67, 2.45, 3.39], "Y88": [2.88, 2.88, 7.23], "Y91": [6.41, 10.74, 3.95], "Y94": [0.26, 2.04, -0.85], "Y95": [9.24, 8.84, 5.21], "Y96": [5.58, 5.74, 13.04], "Y97": [9.96, 7.35, 1.6], "Y98": [5.71, 4.61, 9.51], "Y101": [6.13, 8.56, 6.74], "Al105": [5.67, 5.6, 6.52]}}]}